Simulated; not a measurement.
{"formula": "GdBiO2S", "space_group": "P3m1", "property": "effective masses", "method": {"name": "r²SCAN without spin–orbit coupling or phonons, as the bare bands' conductivity masses, averaged over each edge's carriers at 300 K", "program": "The DFT code and BoltzTraP2 26.3.1", "known_error": "We have no test on magnets, whose masses depend strongly on the functional."}, "notes": ["A carrier's mass is the harmonic mean over directions.", "The distance to the next band is the least at one k-point, among the states within 0.1 eV of the edge.", "The masses are averaged over magnetic domains.", "Spin–orbit coupling on its heavy atoms can change the masses markedly.", "The moments are held in their order, which a real crystal may have lost at 300 K. Another order, even of nearly the same energy, can halve or double a heavy mass.", "The remaining notes are on the crystal's structure and ground state.", "Without spin–orbit coupling, the gap in r²SCAN of a compound of Pb, Bi or Po can be far wider than the real one, as it is in PbTe and Bi₂Te₃.", "With spin–orbit coupling a gap in r²SCAN is usually too narrow, so it needn't be nearer the real one than the gap without.", "r²SCAN can choose the wrong magnetic order, or give one to a crystal that really has none."], "structure": {"cell": {"a": 3.899, "c": 6.771}, "sites": [["Gd", "1a", 0, 0, 0], ["Bi", "1b", "1/3", "2/3", 0.4386], ["O", "1a", 0, 0, 0.3411], ["O", "1b", "1/3", "2/3", 0.0927], ["S", "1c", "2/3", "1/3", 0.7303]], "relaxed_in": "r²SCAN", "starting_structure": "a calculated one from the Open Quantum Materials Database"}, "values": {"electron_mass_mₑ": 0.68, "electron_masses_by_direction_mₑ": {"in the ab plane": 0.64, "along c": 0.77}, "electron_density_of_states_mass_mₑ": 2.0, "effective_density_of_conduction_states_at_300_K_per_cm3": 7.1e+19, "distance_to_the_next_conduction_band_of_its_spin_eV": 0.1, "hole_mass_mₑ": 0.81, "hole_masses_by_direction_mₑ": {"in the ab plane": 1.7, "along c": 0.39}, "hole_density_of_states_mass_mₑ": 1.1, "effective_density_of_valence_states_at_300_K_per_cm3": 2.8e+19, "distance_to_the_next_valence_band_of_its_spin_eV": 0.38}, "ground_state": {"method": "r²SCAN", "program": "dft", "energy_above_hull_meV_per_atom": 32, "magnetic_order": "antiferromagnetic"}, "notes_on_the_results": {"notes": ["The magnetic cell is twice as large as the crystal's primitive cell. That folds the bands, so the next band can be the same one, brought from another wavevector."]}, "run_times": {"this_property": ["r²SCAN single point with band energies, 6 runs (10 atoms, 288 k-points, spin-polarised): from 16 s (bands at 1 k-point) to 70 s (bands at 320 k-points) on 16 vCPUs (Intel Xeon), summing to 4.1 min.", "BoltzTraP2, band interpolation and Boltzmann transport (10 atoms, 8 bands, 598 irreducible k-points): 12 s on 4 vCPUs (AMD EPYC).", "Together these used 66 vCPU-minutes."]}}